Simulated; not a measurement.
{"formula": "Ni5Cr(PO4)6", "space_group": "R3", "property": "relaxed structure and formation energy", "method": {"name": "r²SCAN+U (U = 2.4 eV on Ni and 1 eV on Cr)", "program": "dft", "known_error": "On oxides and halides with a U in our tests, it missed measured formation enthalpies by 0.03 eV per atom and volumes by 1% on average. Its competing phases and elements may have used any of our builds. Put on one zero, their energies agreed within 0.13 meV per atom in nine of ten, but about one magnetic run in fifty ended in another state."}, "notes": ["The hull is built from a list of measured and predicted phases of these elements, in the same method. Most of those were relaxed by a learned potential and then loosely by DFT, which in a few left the potential's cell as it was.", "The energies of the metals with a U, and of O₂, F₂ and Cl₂, each have a shift that is fitted to measured formation enthalpies.", "A label such as Ni1 counts that element's sites, in the structure's order.", "The formation energy is relative to Ni's fitted energy, Cr's fitted energy, black P (measured enthalpies usually start from red P or else from white P, which lies higher) and O₂'s fitted energy.", "Its gap is called direct or indirect in the zone of the magnetic cell, which is twice as large as the crystal's primitive cell and folds its bands.", "In our tests on oxides, the gap in r²SCAN with a U missed measured ones by 0.5 eV on average, and was about as often too wide as too narrow.", "r²SCAN+U can choose the wrong magnetic order, or give one to a crystal that really has none."], "caution": "Some of these results are doubtful; see the notes after them.", "structure": {"cell": {"a": 8.473, "c": 20.234}, "sites": [["Ni", "3a", 0, 0, 0], ["Ni", "3a", 0, 0, 0.1401], ["Ni", "3a", 0, 0, 0.2799], ["Ni", "3a", 0, 0, 0.5042], ["Ni", "3a", 0, 0, 0.6425], ["Cr", "3a", 0, 0, 0.7841], ["P", "9b", 0.0032, 0.295, 0.8919], ["P", "9b", 0.0352, 0.6675, 0.0605], ["O", "9b", 0.0062, 0.8061, 0.4542], ["O", "9b", -0.0052, 0.8236, 0.0679], ["O", "9b", 0.0548, 0.2192, 0.9515], ["O", "9b", 0.0442, 0.2005, 0.5726], ["O", "9b", 0.1373, 0.676, 0.9972], ["O", "9b", 0.1515, 0.4754, 0.4961], ["O", "9b", 0.1563, 0.4885, 0.8775], ["O", "9b", 0.1768, 0.6876, 0.3859]], "relaxed_in": "r²SCAN+U (U = 2.4 eV on Ni and 1 eV on Cr)", "before_relaxation": {"source": "a calculated one from the Materials Project", "space_group": "R3", "cell": {"a": 8.609, "c": 20.548}, "sites": [["Ni", "3a", 0, 0, 0], ["Ni", "3a", 0, 0, 0.1412], ["Ni", "3a", 0, 0, 0.2822], ["Ni", "3a", 0, 0, 0.4995], ["Ni", "3a", 0, 0, 0.6403], ["Cr", "3a", 0, 0, 0.7832], ["P", "9b", 0.0002, 0.2945, 0.8916], ["P", "9b", 0.0369, 0.6669, 0.0582], ["O", "9b", 0.007, 0.8009, 0.4542], ["O", "9b", 0.0109, 0.8319, 0.0681], ["O", "9b", 0.0118, 0.2061, 0.9541], ["O", "9b", 0.0169, 0.1832, 0.5676], ["O", "9b", 0.131, 0.6689, 0.9957], ["O", "9b", 0.1506, 0.4694, 0.497], ["O", "9b", 0.1679, 0.4799, 0.8789], ["O", "9b", 0.1679, 0.6758, 0.3846]]}}, "values": {"formation_energy_eV_per_atom": -1.885, "energy_above_hull_meV_per_atom": 131, "band_gap_eV": 0.26, "gap_is_direct": false, "least_direct_gap_eV": 0.3, "density_g_per_cm3": 3.62, "volume_Å3_per_atom": 11.65, "magnetic_order": "antiferromagnetic", "kind_of_order_is_decided_in_this_method": true, "net_moment_μB_per_formula_unit": 0.0, "dimensions_of_bonding": 3, "is_polar": true, "nearest_neighbours_Å": {"P–O": 1.5, "Cr–O": 1.83, "Ni–O": 1.94}, "neighbours": {"Ni1": "6 O (3 at 1.94 and 3 at 2.01 Å) [NiO₆ octahedron, angles 79 to 99°]", "Ni2": "6 O (3 at 2.07 and 3 at 2.08 Å) [NiO₆ octahedron, angles 76 to 104°]", "Ni3 and Ni4": "6 O at 1.95 to 2.07 Å [NiO₆ octahedron, angles 79 to 100°]", "Ni5": "6 O (3 at 2.10 and 3 at 2.11 Å)", "Cr": "6 O (3 at 1.83 and 3 at 1.94 Å) [CrO₆ octahedron, angles 79 to 97°]", "P1 and P2": "4 O at 1.50 to 1.57 Å", "O1, O3 and O5": "1 P at 1.50 to 1.53 Å and 1 Ni at 1.94 to 1.99 Å (P–O–Ni 145 to 156°)", "O2, O4 and O7": "1 P at 1.53 Å and 2 Ni at 2.01 to 2.10 Å", "O6": "1 P at 1.56 Å and 1 Cr at 1.83 Å (P–O–Cr 155°)", "O8": "1 P at 1.57 Å, 1 Cr at 1.94 Å and 1 Ni at 2.11 Å"}, "shortest_distances_of_other_pairs_Å": {"Ni–Ni": 2.8, "Ni–Cr": 2.87}, "lowest_mixture_of_other_formulas": [{"formula": "Ni2P2O7", "space_group": "P2_1/c", "share_of_atoms": 0.764, "formation_energy_eV_per_atom": -2.1, "structure_is_from": "the Materials Project"}, {"formula": "CrPO4", "space_group": "Imma", "share_of_atoms": 0.167, "formation_energy_eV_per_atom": -2.47, "structure_is_from": "the Materials Project"}, {"formula": "O2", "share_of_atoms": 0.069}], "energy_above_that_mixture_meV_per_atom": 131}, "notes_on_the_results": {"notes": ["DFT reaches this structure both by itself and after a learned potential has taken the relaxation's first steps. No distortion of lower symmetry was looked for, except any that an order of spins or orbitals brings, so the crystal may be unstable against one.", "Through their 6 O, Ni1, Ni3 and Ni4 each share a face with 1 Ni, and corners with 6 P. Through its 6 O, Ni2 shares faces with 2 Ni, and corners with 6 P. Through its 6 O, Ni5 shares faces with 1 Ni and 1 Cr, and corners with 6 P. Through its 6 O, Cr shares a face with 1 Ni, and corners with 6 P. Through its 4 O, each P shares corners with 5 Ni and 1 Cr.", "No other structure of this formula was found to lie lower.", "Occupations of the d shells' natural orbitals, out of 1 for each spin, with U = 1 eV on Cr and 2.4 eV on Ni: Ni1, majority 1.00 × 3, 0.91 × 2 and minority 1.00 × 3, 0.16 × 2; Ni2, majority 1.00 × 3, 0.99 × 2 and minority 0.99 × 3, 0.11 × 2; Ni3, majority 1.00 × 3, 0.99 × 2 and minority 0.98, 0.95 × 2, 0.14 × 2; Ni4, majority 1.00 × 3, 0.99 × 2 and minority 0.97, 0.96 × 2, 0.14 × 2. Other sites are left out.", "The electrons with a U may settle in several states, and this is the lowest that a search found in this cell."]}, "run_times": {"relaxation_and_ground_state": ["The learned potential PET-OMat, first guess at the structure, which DFT may not use (36 atoms): 13 s on 4 vCPUs (AMD EPYC).", "r²SCAN+U single point, 151 runs: from 10 s (36 atoms, 3×3×3 k-mesh, spin-polarised, light settings) to 3.2 min (72 atoms, 32 k-points, spin-polarised, light settings) on 16 vCPUs, summing to 95 min.", "r²SCAN+U single point, 5 runs (36 atoms, light settings): from 17 s (3×3×3 k-mesh) to 46 s (16 k-points, spin-polarised) on 4 vCPUs (AMD EPYC), summing to 2.5 min.", "r²SCAN+U search for the lowest filling of the orbitals, 7 runs (spin-polarised, light settings): from 46 s to 11 min (both of those: 36 atoms, 9 k-points) on 4 vCPUs (AMD EPYC), summing to 36 min.", "r²SCAN+U relaxation, 16 runs: from 19 s (36 atoms, 98 k-points, 2 steps) to 5.6 min (36 atoms, 5×5×5 k-mesh, spin-polarised, 13 steps) on 16 vCPUs, summing to 35 min.", "r²SCAN+U single point, 14 runs (spin-polarised, light settings): from 41 s to 4.0 min (both of those: 36 atoms, 4×4×4 k-mesh) on 16 vCPUs, summing to 20 min.", "r²SCAN+U relaxation, with its SCF unconverged (36 atoms, 98 k-points, spin-polarised): 5.0 min on 16 vCPUs (AMD EPYC).", "r²SCAN+U relaxation (36 atoms, 98 k-points, spin-polarised, 13 steps): 29 min on 32 vCPUs (Intel Xeon).", "r²SCAN+U single point with band energies, 2 runs (72 atoms, 49 k-points, spin-polarised): 2.1 min (bands at 33 k-points) and 2.5 min (bands at 51 k-points) on 16 vCPUs (AMD EPYC).", "Together these used 61 vCPU-hours."]}}